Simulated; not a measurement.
{"formula": "AgPbOBr", "space_group": "P4/nmm", "property": "phonon spectrum", "method": {"name": "harmonic phonons by finite displacements in r²SCAN+rVV10", "program": "Our DFT code for the forces and phonopy 4.13 for the interpolation, with our own scripts for the force constants and sums", "known_error": "In our tests of r²SCAN, 11 of 136 crystals with a measured structure had an imaginary mode, and in 7 crystals whose lowest mode was at 20i to 73i cm⁻¹, VASP's lay within 9 cm⁻¹ of it."}, "notes": ["The force constants are from frozen waves at 6 distinct wavevectors, on a superlattice that is at least 7 Å across.", "The LO–TO splitting is from Born charges and ε∞ found by perturbation theory in our DFT code with r²SCAN.", "The optical frequencies at Γ are without the shift of the longitudinal modes.", "The zone's boundary is listed only where a wave doubles the cell.", "The dispersion's lines are in the reciprocal axes of the conventional cell, and run from Γ up to the wave that doubles the primitive cell. A point with * is interpolated, which is least sure for the lowest branches, and can make a real mode imaginary. At ζ = 0 the longitudinal modes have their shift for that direction. On a superlattice under 10 Å across, a low mode with * can be off by half or more, as one was in our test of HfVGe.", "A negative frequency is an imaginary one.", "The vibrations are calculated without spin–orbit coupling, which can shift them with such heavy atoms.", "The remaining notes are on the crystal's structure and ground state.", "r²SCAN+rVV10 puts Cu's and Ag's filled d levels too high, so such a compound's gap is typically 0.8 to 1.5 eV too narrow, and can close."], "caution": "Some of these results are doubtful; see the notes after them.", "structure": {"origin_choice": 2, "cell": {"a": 3.914, "c": 13.8}, "sites": [["Ag", "2c", 0.25, 0.25, 0.4228], ["Pb", "2c", 0.25, 0.25, 0.9118], ["O", "2a", 0.75, 0.25, 0], ["Br", "2c", 0.25, 0.25, 0.6247]], "relaxed_in": "r²SCAN+rVV10", "starting_structure": "a calculated one from the Materials Project"}, "values": {"has_imaginary_modes": true, "most_imaginary_frequency_cm-1": -35, "most_imaginary_at": "X", "highest_frequency_cm-1": 507, "optical_frequencies_at_gamma_cm-1": [-22, -22, -12, -12, 28, 31, 82, 82, 90, 90, 107, 107, 118, 123, 155, 268, 268, 355, 437, 437, 491], "highest_longitudinal_frequency_at_gamma_cm-1": 506, "frequencies_at_zone_boundary_cm-1": {"X": [-35, -35, 8, 8, 51, 51, 66, 66, 66, 66, 68, 68, 121, 121, 133, 133, 139, 139, 349, 349, 383, 383, 440, 440], "R": [-35, -35, 10, 10, 51, 51, 66, 66, 66, 66, 68, 68, 121, 121, 133, 133, 139, 139, 349, 349, 383, 383, 440, 440], "Z": [-22, -22, -8, -8, -8, -8, 17, 20, 32, 82, 82, 90, 90, 107, 107, 123, 126, 155, 268, 268, 355, 437, 437, 506], "M": [16, 16, 29, 29, 35, 35, 44, 44, 108, 108, 117, 117, 123, 123, 136, 136, 141, 141, 209, 209, 230, 230, 507, 507], "A": [16, 16, 29, 29, 35, 35, 44, 44, 108, 108, 117, 117, 123, 123, 136, 136, 141, 141, 209, 209, 230, 230, 507, 507]}, "dispersion_cm-1": {"(ζ, 0, 0)": {"ζ = 0": [-22, -22, -12, -12, 0, 0, 0, 28, 31, 82, 82, 90, 103, 107, 107, 118, 123, 155, 268, 355, 363, 437, 437, 491], "ζ = 1/8*": [-23, -18, -8, 16, 18, 24, 28, 33, 38, 81, 85, 94, 102, 105, 113, 122, 124, 154, 280, 347, 387, 434, 434, 477], "ζ = 1/4*": [-27, -23, -13, 12, 20, 44, 51, 56, 60, 73, 78, 90, 106, 114, 121, 125, 131, 149, 311, 336, 419, 419, 426, 453], "ζ = 3/8*": [-33, -27, -9, 9, 28, 57, 63, 64, 65, 68, 73, 76, 113, 125, 128, 130, 135, 144, 333, 348, 383, 409, 435, 444], "ζ = 11/24*": [-35, -33, 8, 9, 44, 57, 64, 64, 67, 68, 69, 69, 119, 123, 131, 134, 137, 141, 342, 359, 372, 393, 439, 441], "ζ = 1/2": [-35, -35, 8, 8, 51, 51, 66, 66, 66, 66, 68, 68, 121, 121, 133, 133, 139, 139, 349, 349, 383, 383, 440, 440]}, "(ζ, ζ, 0)": {"ζ = 0": [-22, -22, -12, -12, 0, 0, 0, 28, 31, 82, 82, 90, 103, 107, 107, 118, 123, 155, 268, 355, 363, 437, 437, 491], "ζ = 1/8*": [-25, -19, 8, 15, 18, 19, 37, 47, 55, 92, 93, 93, 97, 109, 110, 122, 123, 152, 261, 348, 414, 417, 442, 468], "ζ = 5/24*": [-32, -8, 13, 15, 20, 29, 58, 67, 82, 92, 100, 101, 103, 106, 116, 121, 122, 148, 248, 331, 380, 409, 457, 471], "ζ = 1/4*": [-31, 11, 12, 13, 25, 35, 61, 71, 93, 94, 102, 104, 104, 113, 119, 120, 121, 145, 240, 318, 355, 382, 473, 479], "ζ = 3/8*": [-16, 15, 22, 26, 34, 45, 50, 50, 108, 109, 111, 113, 115, 116, 128, 130, 133, 141, 213, 264, 268, 287, 499, 500], "ζ = 1/2": [16, 16, 29, 29, 35, 35, 44, 44, 108, 108, 117, 117, 123, 123, 136, 136, 141, 141, 209, 209, 230, 230, 507, 507]}, "(0, 0, ζ)": {"ζ = 0": [-22, -22, -12, -12, 0, 0, 0, 28, 31, 82, 82, 90, 90, 107, 107, 123, 126, 155, 268, 268, 355, 437, 437, 506], "ζ = 1/8*": [-22, -22, -11, -11, -2, -2, 5, 27, 31, 82, 82, 90, 90, 107, 107, 123, 126, 155, 268, 268, 355, 437, 437, 506], "ζ = 1/4*": [-22, -22, -11, -11, -4, -4, 10, 25, 32, 82, 82, 90, 90, 107, 107, 123, 126, 155, 268, 268, 355, 437, 437, 506], "ζ = 3/8*": [-22, -22, -10, -10, -6, -6, 14, 22, 32, 82, 82, 90, 90, 107, 107, 123, 125, 155, 268, 268, 355, 437, 437, 506], "ζ = 11/24*": [-22, -22, -9, -9, -7, -7, 16, 21, 32, 82, 82, 90, 90, 107, 107, 123, 125, 155, 268, 268, 355, 437, 437, 506], "ζ = 1/2": [-22, -22, -8, -8, -8, -8, 17, 20, 32, 82, 82, 90, 90, 107, 107, 123, 126, 155, 268, 268, 355, 437, 437, 506]}}, "density_of_states": {"bin_width_cm-1": 40, "percent_of_modes": [15, 15, 20, 17, 0, 1, 3, 3, 5, 2, 3, 4, 3], "percent_imaginary": 8.2}, "mean_frequency_cm-1": null, "zero_point_energy_meV_per_atom": null, "vibrational_entropy_J_per_K_mol_atoms": null, "isochoric_heat_capacity_J_per_K_mol_atoms": null}, "ground_state": {"method": "r²SCAN+rVV10", "program": "our DFT code", "energy_above_hull_meV_per_atom": 86, "magnetic_order": "none"}, "notes_on_the_results": {"notes": ["There are imaginary modes at 4 of the 6 wavevectors that were calculated. The lowest calculated mode is 35i cm⁻¹ at X. It has 97% of its kinetic energy on Br, and moves the atoms mostly perpendicular to c. Br moves furthest. So the crystal would distort at 0 K, unless zero-point motion prevents it. Heat can make such a structure stable, which harmonic phonons can't show.", "The sums over the modes don't count as values, since they need every mode to be real. With every imaginary mode, which is 8.2% of all, taken as a real one of the same size, the sums over the zone give a mean frequency of 150 cm⁻¹, a zero-point energy of 27.9 meV per atom, and at 298 K an entropy of 46.7 and a heat capacity of 23.2 J/(K·mol of atoms). The lowest gap in the spectrum runs from 155 to 207 cm⁻¹."]}, "run_times": {"this_property": ["Our DFT code, r²SCAN+rVV10 single point (8 atoms, 256 k-points): 13 s on 4 vCPUs (AMD EPYC).", "Our DFT code, r²SCAN+rVV10 single point, 24 runs: from 13 s (8 atoms, 256 k-points) to 30 s (16 atoms, 128 k-points) on 16 vCPUs (AMD EPYC), summing to 9.3 min.", "Our DFT code, r²SCAN DFPT permittivity and Born charges with their ground state (8 atoms, 196 k-points, 676-point k-mesh for the density and further k-points of its own for the field's response): 45 s on 16 vCPUs (AMD EPYC).", "phonopy, phonon spectrum and thermal properties from given force constants (8 atoms): 2 s on 4 vCPUs (AMD EPYC).", "phonopy, phonon density of states from given force constants (8 atoms): 1 s on 4 vCPUs (AMD EPYC).", "phonopy, phonon dispersion from given force constants (8 atoms): 1 s on 4 vCPUs (AMD EPYC).", "Together these used 2.7 vCPU-hours."]}}